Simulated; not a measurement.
{"formula": "TlPuV2O8", "space_group": "C2/m", "property": "refractive index and optical absorption", "method": {"name": "r²SCAN by independent particles, moved to HSE06's gap, without excitons, local fields, phonons or spin–orbit coupling", "program": "dft", "known_error": "We have no test on magnets, and in our tests on 54 other crystals with direct gaps over 1.2 eV, it missed the refractive index measured below the gap by 3% on average."}, "notes": ["Spin–orbit coupling, which is left out, splits a partly filled f shell, and may change the gap and this spectrum markedly.", "The onsets share the error of HSE06's gap. We have no test on such magnets, and in our tests on four magnetic dioxides of actinides HSE06 missed the measured gap by 0.3 eV on average.", "The remaining notes are on the crystal's structure and ground state.", "A partly filled 5f shell has several states in r²SCAN, and a calculation can end in one that is up to 0.1 eV per atom above the lowest, with another gap and another ranking of the magnetic orders.", "r²SCAN puts the filled 5f levels of plutonium too high and the empty ones too low, so the real gap may be much wider than r²SCAN's, as it was by 1.5 to 2 eV in our tests of three dioxides.", "With spin–orbit coupling a gap in r²SCAN is usually too narrow, so it needn't be nearer the real one than the gap without.", "r²SCAN can choose the wrong magnetic order, or give one to a crystal that really has none."], "caution": "Some of these results are doubtful; see the notes after them.", "structure": {"cell": {"a": 9.184, "b": 5.866, "c": 8.038, "beta": 92.65}, "sites": [["Tl", "2a", 0, 0, 0], ["Pu", "2c", 0, 0, 0.5], ["V", "4i", 0.3672, 0, 0.7136], ["O", "4i", 0.2258, 0, 0.5633], ["O", "4i", 0.3073, 0, 0.899], ["O", "8j", 0.0285, 0.2521, 0.3133]], "relaxed_in": "r²SCAN", "starting_structure": "a calculated one from the Alexandria database"}, "values": {"refractive_index_at_long_wavelengths": 2.04, "electronic_permittivity": 4.14, "refractive_index_at_589_nm": 2.13, "refractive_index_at_589_nm_by_polarisation": {"at 19° from a": 2.1, "along b": 2.11, "at 17° from c": 2.16}, "birefringence_at_long_wavelengths": 0.07, "birefringence_at_589_nm": 0.059, "abbe_number": null, "onset_of_direct_absorption_at_1_per_μm_eV": 2.77, "onset_above_band_gap_eV": 0.2, "onset_of_direct_absorption_at_10_per_μm_eV": 3.85, "direct_absorption_at_589_nm_per_μm": 0, "efficiency_of_an_ideal_solar_cell_0.5_μm_thick_by_direct_absorption_percent": 6.9}, "ground_state": {"method": "r²SCAN", "program": "dft", "energy_above_hull_meV_per_atom": 43, "magnetic_order": "ferromagnetic", "kind_of_order_is_decided_in_this_method": false}, "notes_on_the_results": {"notes": ["Every transition is moved up by 1.36 eV, which makes the least direct gap 2.61 eV, as in HSE06. The band gap in HSE06 is 2.57 eV, and without phonons nothing is absorbed between the two.", "The transition across r²SCAN's least direct gap, at Γ, is forbidden or nearly so: its Kane energy 2|p|²/m is under 0.01 eV. The first transition at that point whose mean Kane energy is 1 eV or more lies 2.44 eV higher.", "Some polarisation reaches 1 per μm at 2.70 eV, and at 3.22 eV all of them do, a spread of 0.52 eV. The first polarisation lies along b and the last nearly perpendicular to the ab plane, 90° apart.", "Up to 10 eV, the mean ε₂, smoothed by 0.1 eV, has peaks of 0.99 at 3.4 eV, 3.9 at 6.1 eV, 5.5 at 7.6 eV and 5.5 at 8.7 eV.", "The mean index rises by 0.0891 from 656 to 486 nm, for an Abbe number of 12.6, which doesn't count, since the crystal absorbs at or near those wavelengths.", "Sunlight (AM1.5G) offers 5.4 mA/cm² above the band gap of 2.57 eV, of which a film 500 nm thick on a mirror, with no reflection at its front, absorbs 3.3. With only the radiative loss of a perfect absorber with that gap, a film's efficiency would be 6.9%. That is as uncertain as the absorption near the edge.", "The shift exceeds the gap that it corrects, so the strength of the absorption near the edge is uncertain. Where that absorption is strong, the index is uncertain too, even at long wavelengths. In a magnet one shift for all transitions is crude, and those within an ion's own shell, which colour many such crystals, are missing. With Tl and Pu, spin–orbit coupling could lower the edge by anything from almost nothing to about 1.2 eV, and no value from this spectrum is corrected for that. If p, d or f levels of Tl and Pu form a band edge, spin–orbit coupling mixes them, which can brighten a weak or forbidden transition, though not one that parity forbids, and can shrink the spread between polarisations. r²SCAN misplaces the f levels of Pu, so the transitions from or to them are unreliable.", "The remaining notes are on the crystal's structure and ground state.", "The ground state's moments on plutonium are the spins alone, without the orbital moments that spin–orbit coupling brings. The real moments on plutonium, and their order, may be quite different, or they may vanish.", "The magnetic order is undecided, since the lowest states are too close to rank with confidence."]}, "run_times": {"this_property": ["HSE06 single point with band energies, 2 runs (12 atoms, 36 k-points, bands at 4 k-points, spin-polarised): 3.7 to 3.9 min each on 16 vCPUs.", "PBEsol+U single point, 2 runs (12 atoms, 16 k-points, spin-polarised): 9 to 30 s each on 4 vCPUs (Intel Xeon).", "PBEsol+U search for the lowest filling of the orbitals (12 atoms, 16 k-points, spin-polarised, light settings): 2.5 min on 4 vCPUs (Intel Xeon).", "r²SCAN single point with independent-particle optics, 2 runs (12 atoms, 256 k-points, spin-polarised): 74 s (1 k-point for the optics, 39 empty bands) and 5.1 min (66 empty bands, k·p interpolation between the k-points) on 16 vCPUs (Intel Xeon).", "Together these used 3.9 vCPU-hours."]}}